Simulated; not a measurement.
{"formula": "GaAlN2", "space_group": "P-4m2", "property": "Seebeck coefficient against doping and temperature", "of": {"carriers": "electrons"}, "method": {"name": "Boltzmann equation at a constant relaxation time, on r²SCAN's bands with spin–orbit coupling", "program": "The DFT code and BoltzTraP2 26.3.1"}, "notes": ["BoltzTraP2 interpolated the bands from 264 k-points that symmetry leaves distinct, and misses further points near the edges by about 1 meV.", "Each mass is that of one parabolic band with as many electrons and the same conductivity or Seebeck coefficient.", "The values without an axis are for grains of all orientations side by side.", "While one sign of carrier conducts, the coefficient depends on how the relaxation time changes with energy, and not on its length. The second set of values has scattering in proportion to the density of states, which in doped crystals missed measurements by more, nearly always falling short, and sometimes had the wrong sign.", "Doping only moves the Fermi level in the static crystal's bands, which is crude at 10²¹ per cm³. Phonon drag and polarons are left out, and whether the crystal can be so doped or so heated isn't calculated.", "The remaining notes are on the crystal's structure and ground state.", "The gap in r²SCAN is typically 20 to 30% too narrow, by our tests."], "caution": "Some of these results are doubtful; see the notes after them.", "structure": {"cell": {"a": 3.139, "c": 4.423}, "sites": [["Ga", "1a", 0, 0, 0], ["Al", "1c", 0.5, 0.5, 0.5], ["N", "2g", 0, 0.5, 0.2609]], "relaxed_in": "r²SCAN", "starting_structure": "a calculated one from the Open Quantum Materials Database"}, "values": {"net_doping_per_cm3": [1e+18, 1e+19, 1e+20, 1e+21], "seebeck_coefficient_microvolt_per_K": {"300 K": [-324, -144, -39, null], "600 K": [-415, -224, -79, null], "900 K": [-472, -279, -120, null]}, "seebeck_coefficient_with_scattering_by_density_of_states_microvolt_per_K": {"300 K": [-274, -106, -20, null], "600 K": [-363, -176, -40, null], "900 K": [-414, -221, -60, null]}, "seebeck_coefficient_by_axis_microvolt_per_K": {"a": {"300 K": [-324, -144, -39, null], "600 K": [-414, -223, -78, null], "900 K": [-472, -278, -118, null]}, "c": {"300 K": [-324, -144, -40, null], "600 K": [-415, -224, -81, null], "900 K": [-475, -281, -126, null]}}, "conductivity_over_relaxation_time_1e18_per_ohm_m_s": {"300 K": [0.1, 1.0, 9.0, null], "600 K": [0.099, 0.98, 8.8, null], "900 K": [0.095, 0.94, 8.6, null]}, "conductivity_over_relaxation_time_by_axis_1e18_per_ohm_m_s": {"a": {"300 K": [0.11, 1.1, 9.7, null], "600 K": [0.11, 1.1, 9.6, null], "900 K": [0.1, 1.0, 9.3, null]}, "c": {"300 K": [0.086, 0.84, 7.5, null], "600 K": [0.082, 0.81, 7.4, null], "900 K": [0.079, 0.78, 7.3, null]}}, "fermi_level_above_the_conduction_band_bottom_eV": {"300 K": [-0.03, 0.05, 0.27, null], "600 K": [-0.12, 0.02, 0.26, null], "900 K": [-0.23, -0.04, 0.24, null]}, "conductivity_mass_in_electron_masses": {"300 K": [0.27, 0.28, 0.31, null], "600 K": [0.28, 0.29, 0.32, null], "900 K": [0.3, 0.3, 0.33, null]}, "seebeck_mass_in_electron_masses": {"300 K": [0.27, 0.27, 0.28, null], "600 K": [0.27, 0.27, 0.29, null], "900 K": [0.28, 0.29, 0.33, null]}, "highest_power_factor_over_relaxation_time_1e10_W_per_m_K2_s": {"300 K": 2.2, "600 K": 9.2, "900 K": 21}, "doping_at_that_power_factor_per_cm3": {"300 K": 3e+20, "600 K": 3e+20, "900 K": 4e+20}, "seebeck_coefficient_at_that_power_factor_microvolt_per_K": {"300 K": -31, "600 K": -61, "900 K": -90}, "with_a_coefficient_of_at_least_100_microvolt_per_K": {"highest_power_factor_over_relaxation_time_1e10_W_per_m_K2_s": {"300 K": 2.1, "600 K": 5.9, "900 K": 15}, "doping_at_that_power_factor_per_cm3": {"300 K": 1e+19, "600 K": 4e+19, "900 K": 2e+20}, "seebeck_coefficient_at_that_power_factor_microvolt_per_K": {"300 K": -129, "600 K": -130, "900 K": -100}}, "gap_of_these_bands_eV": 3.36}, "ground_state": {"method": "r²SCAN", "program": "dft", "energy_above_hull_meV_per_atom": 16, "magnetic_order": "none"}, "notes_on_the_results": {"notes": ["The bands have a gap of 3.36 eV, against a gap of 3.37 eV without spin–orbit coupling.", "Within 0.3 eV of their bottom, the conduction bands have minima at Γ (one valley).", "A null Seebeck coefficient at one doping is where the Fermi level would lie over 0.5 eV beyond the gap, which wasn't calculated.", "The highest power factor is sought among the dopings of 10¹⁷ to 10²¹ per cm³ that give the coefficient the carriers' own sign, and leave the Fermi level within 0.5 eV of the gap. At 300, 600 and 900 K it is still rising at one of those limits. At 300, 600 and 900 K its coefficient is under 100 μV/K in size, so the carriers' own conduction of heat would leave a poor thermoelectric.", "The remaining notes are on the crystal's structure and ground state.", "Another structure of this formula, one from the Materials Project in space group P3m1, lies 8 meV per atom below the crystal."], "on_the_method": {"known_error": "In our only tests with gaps over 1 eV in r²SCAN, on three oxides and TiCoSb, whose gaps reach 2.2 eV, it fell short of all 14 measured coefficients, typically by a third."}}, "run_times": {"this_property": ["r²SCAN+SOC single point with band energies, 3 runs (4 atoms, 192 k-points): from 11 s (bands at 62 k-points) to 16 s (bands at 134 k-points) on 4 vCPUs (AMD EPYC), summing to 42 s.", "BoltzTraP2, band interpolation and Boltzmann transport (4 atoms, 12 bands, 264 irreducible k-points): 14 s on 4 vCPUs (AMD EPYC).", "BoltzTraP2, band interpolation and search for valleys (4 atoms, 12 bands, 264 irreducible k-points): 6 s on 4 vCPUs (AMD EPYC).", "Together these used 4.1 vCPU-minutes."]}}